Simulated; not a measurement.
{"formula": "Sr2Ir2In3", "space_group": "C2/m", "property": "electric field gradients and quadrupole couplings", "method": {"name": "r²SCAN", "program": "dft", "known_error": "These runs use's own PAW data, which differ from the ground state's."}, "notes": ["The gradients are for atoms at rest. Vzz is the tensor's principal value of largest size. A coupling is the size of eQVzz/h, for the isotope's tabulated quadrupole moment Q (Stone, IAEA, INDC(NDS)-0833, 2021). A site's number counts its element's sites in the structure's order.", "Spin–orbit coupling is left out, which can move the gradients at and beside Ir and In. In our tests it moved some heavy elements' by next to nothing, and Bi's in Bi₂Se₃ by over half.", "At Sr, In1 and In2, a coarser mesh of k-points may change the gradient by up to a quarter, or by 0.04 × 10²¹ V/m² where it is small."], "caution": "Some of these results are doubtful; see the notes after them.", "structure": {"cell": {"a": 11.071, "b": 4.327, "c": 7.882, "beta": 115.87}, "sites": [["Sr", "4i", 0.3538, 0, 0.2221], ["Ir", "4i", 0.3732, 0, 0.7942], ["In", "2a", 0, 0, 0], ["In", "4i", 0.1426, 0, 0.4448]], "relaxed_in": "r²SCAN", "starting_structure": "a calculated one from the Open Quantum Materials Database"}, "values": {"sites": {"Sr": {"Vzz_1e21_V_per_m2": -7.94, "asymmetry": 0.3, "isotope": "87Sr", "quadrupole_coupling_size_MHz": 58.6, "highest_NQR_line_MHz": 9.69}, "Ir": {"Vzz_1e21_V_per_m2": -21.0, "asymmetry": 0.88, "Vzz_axis": "at 54° to its shortest bond (to In)", "isotope": "191Ir", "quadrupole_coupling_size_MHz": 414, "highest_NQR_line_MHz": 232}, "In1": {"Vzz_1e21_V_per_m2": 23.4, "asymmetry": 0.58, "isotope": "115In", "quadrupole_coupling_size_MHz": 437, "highest_NQR_line_MHz": 70.8}, "In2": {"Vzz_1e21_V_per_m2": -11.5, "asymmetry": 0.84, "isotope": "115In", "quadrupole_coupling_size_MHz": 214, "highest_NQR_line_MHz": 33.6}}}, "ground_state": {"method": "r²SCAN", "program": "dft", "energy_above_hull_meV_per_atom": 33, "magnetic_order": "none"}, "notes_on_the_results": {"notes": ["By Löwdin's projections in the DFT code, Ir's d orbitals hold 8.26 electrons, and dxy + dx²−y² − (dxz + dyz)/2 − dz² is +0.10, with z along the axis of Vzz. These counts move charge from anions to cations, so they compare only between sites with like neighbours, and to about 0.03 electron. A positive imbalance makes Vzz more positive, but uneven p orbitals, which aren't counted, often outweigh it.", "The gradient at Ir is less sure than the known error says.", "Where the asymmetry is near 1, Vzz's sign and axis say little."]}, "run_times": {"this_property": ["r²SCAN single point with electric field gradients (7 atoms, 2,700 k-points): 59 s on 16 vCPUs (Intel Xeon).", "r²SCAN single point with electric field gradients on a coarser k-mesh as a check (7 atoms, 1,152 k-points): 2.0 min on 4 vCPUs (Intel Xeon).", "r²SCAN single point (7 atoms, 525 k-points): 13 s on 16 vCPUs (Intel Xeon).", "Together these used 27 vCPU-minutes."]}}